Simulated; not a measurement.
{"formula": "LaMg", "space_group": "Pm-3m", "property": "relaxed structure and ground state", "method": {"name": "PBE", "program": "VASP 6.6.1", "in_general": "The crystal is relaxed with density functional theory in VASP, a plane-wave PAW code, using PBE, a GGA functional, with spin. DFT starts from a learned potential's guess (PET-MAD or PET-OMat) where that lies near the starting structure, and from the starting structure too where the guess goes far. A few collinear magnetic orders are tried wherever a moment survives, and the relaxation keeps the starting symmetry unless such an order lowers it. All this is at 0 K, for perfectly ordered crystals, without zero-point energy, spin–orbit coupling, a Hubbard U or long-range dispersion forces. VASP gives the energies, forces and stresses, and our own optimiser moves the atoms and the cell, with the stress corrected for the finite cutoff."}, "structure": {"cell": {"a": 3.967}, "sites": [["La", "1a", 0, 0, 0], ["Mg", "1b", 0.5, 0.5, 0.5]], "relaxed_in": "PBE", "starting_structure": "a measured one from the Crystallography Open Database", "before_relaxation": {"space_group": "Pm-3m", "cell": {"a": 3.97}, "sites": [["La", "1a", 0, 0, 0], ["Mg", "1b", 0.5, 0.5, 0.5]]}}, "values": {"volume_Å3_per_atom": 31.21, "density_g_per_cm3": 4.34, "formation_energy_eV_per_atom": -0.116, "band_gap_eV": 0.0, "magnetic_order": "none"}, "measured": ["Measured at an unlisted temperature: a = 3.970 Å (Iandelli and Palenzona, Journal of the Less-Common Metals 9, 1, 1965; COD 1523871). The relaxed volume is 0.2% smaller."], "notes_on_the_results": {"notes": ["Relaxed LaMg: space group Pm-3m, 2 atoms in the primitive cell, 31.21 Å³ per atom, 4.34 g/cm³", "Neighbours: La has 8 Mg at 3.44 Å and 6 La at 3.97 Å. Mg has 8 La at 3.44 Å [cube]. The shortest Mg–Mg distance is 3.97 Å.", "Formation energy: −0.116 eV per atom, from double hcp La (space group P6_3/mmc) and hcp Mg (space group P6_3/mmc).", "Magnetism: no moments. No lower state came from starting with parallel spins.", "Band gap (PBE): none, so it is a metal. The density of states at the Fermi level, averaged over about 0.1 eV, is 1.10 per eV per atom."]}, "run_times": {"this_calculation": ["VASP, PBE single point, 3 runs (2 atoms, light settings): from 6 s (686 k-points) to 20 s (686 k-points, spin-polarised) on 16 vCPUs, summing to 38 s.", "The learned potential PET-OMat, finite-difference Hessian to precondition DFT's relaxation, 2 runs (2 atoms): 15 to 18 s each on 4 vCPUs (AMD EPYC).", "VASP, PBE relaxation, 2 runs (2 atoms, 3 steps): 24 s (2,048 k-points) and 31 s (686 k-points) on 16 vCPUs (AMD EPYC).", "VASP, PBE single point with band energies (2 atoms, 686 k-points, bands at 100 k-points): 11 s on 16 vCPUs (Intel Xeon).", "Together these used 30 vCPU-minutes."]}}